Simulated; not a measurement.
{"formula": "Be4B", "space_group": "P4/nmm", "property": "relaxed structure and formation energy", "method": {"name": "r²SCAN", "program": "dft", "known_error": "On alloys and other crystals with few anions or none in our tests, it missed measured formation enthalpies by 0.05 eV per atom and volumes by 1.5% on average. Its competing phases and elements may have used one too. Put on one zero, their energies agreed within 0.13 meV per atom in nine of ten, but about one magnetic run in fifty ended in another state."}, "notes": ["A learned potential took the relaxation's first steps, and DFT finished it. No distortion of lower symmetry was looked for, except any that an order of spins or orbitals brings, so the crystal may be unstable against one.", "The hull is built from a list of measured and predicted phases of these elements, in the same method. Most of those were relaxed by a learned potential and then loosely by DFT, which in a few left the potential's cell as it was.", "The states at the Fermi level are averaged over about 0.1 eV.", "A label such as Be1 counts that element's sites, in the structure's order.", "The formation energy is relative to hcp Be and α-rhombohedral B.", "Our list of phases has no other structure of this formula, so none was compared."], "values": {"formation_energy_eV_per_atom": -0.016, "energy_above_hull_meV_per_atom": 16, "cohesive_energy_eV_per_atom": 4.29, "band_gap_eV": 0.0, "states_at_fermi_level_per_eV_per_atom": 0.09, "unenhanced_sommerfeld_coefficient_mJ_per_K2_per_mol_of_atoms": 0.21, "density_g_per_cm3": 1.98, "volume_Å3_per_atom": 7.85, "magnetic_order": "none", "dimensions_of_bonding": 3, "is_polar": false, "nearest_neighbours_Å": {"Be–B": 1.93, "Be–Be": 2.08}, "neighbours": {"Be1": "4 B at 2.05 Å and 6 Be (2 at 2.14 and 4 at 2.37 Å) [BeB₄ tetrahedron]", "Be2": "12 Be (4 at 2.08, 4 at 2.25 and 4 at 2.38 Å) and 1 B at 2.18 Å", "Be3": "2 B at 1.93 Å and 9 Be at 2.08 to 2.37 Å", "B": "9 Be (4 at 1.93, 4 at 2.05 and 1 at 2.18 Å)"}, "lowest_mixture_of_other_formulas": [{"formula": "Be", "share_of_atoms": 0.7}, {"formula": "BeB2", "space_group": "Cmcm", "share_of_atoms": 0.3, "formation_energy_eV_per_atom": -0.107, "structure_is_from": "Alexandria"}], "energy_above_that_mixture_meV_per_atom": 16}, "measured": ["Measured at an unlisted temperature: a = 3.369 Å and c = 7.050 Å (Becher and Schäfer, Zeitschrift für anorganische und allgemeine Chemie, 1962; COD 1511458). The relaxed volume is 1.9% smaller. In the measured cell, the relaxed fractional coordinates put every atom within 0.01 Å of its measured place.", "Measured: density 1.94 g/cm³ (tetragonal, theoretical density).", "Measured: density 2.1 g/cm³ (pycnometry).", "Measured: formation enthalpy -18.8 kcal/mol (298 K).", "Measured: volume 8.00 Å³/atom (diffraction)."], "structure": {"origin_choice": 2, "cell": {"a": 3.349, "c": 6.998}, "sites": [["Be", "2a", 0.75, 0.25, 0], ["Be", "2c", 0.25, 0.25, 0.4809], ["Be", "4f", 0.75, 0.25, 0.3051], ["B", "2c", 0.25, 0.25, 0.1693]], "relaxed_in": "r²SCAN", "before_relaxation": {"source": "a measured one from the Crystallography Open Database", "space_group": "P4/nmm", "origin_choice": 2, "cell": {"a": 3.369, "c": 7.05}, "sites": [["Be", "2a", 0.75, 0.25, 0], ["Be", "2c", 0.25, 0.25, 0.481], ["Be", "4f", 0.75, 0.25, 0.304], ["B", "2c", 0.25, 0.25, 0.169]]}}, "notes_on_the_results": {"notes": ["The relaxed crystal is itself among the listed phases, one from the Materials Project, and the Materials Project or the COD lists a sample in its space group.", "No moments survive from a start with parallel spins."]}, "run_times": {"relaxation_and_ground_state": ["r²SCAN single point, 4 runs (10 atoms): from 5 s (1,152 k-points) to 22 s (128 k-points, spin-polarised) on 4 vCPUs (Intel Xeon), summing to 52 s.", "r²SCAN relaxation (10 atoms, 486 k-points, 5 steps): 5 s on 4 vCPUs (Intel Xeon).", "r²SCAN relaxation (10 atoms, 1,152 k-points, 6 steps): 12 s on 16 vCPUs (Intel Xeon).", "r²SCAN single point with band energies (10 atoms, 576 k-points, bands at 270 k-points): 7 s on 16 vCPUs (Intel Xeon).", "Together these used 8.9 vCPU-minutes."]}}